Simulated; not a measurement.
{"formula": "YbNi2F8", "space_group": "C2", "property": "refractive index and optical absorption", "method": {"name": "r²SCAN+U by independent particles, moved to HSE06's gap, without excitons, local fields, phonons or spin–orbit coupling", "program": "dft", "known_error": "In our test on PbTe, whose gap spin–orbit coupling nearly closes, this method falsely made it a solar cell of 28% efficiency."}, "notes": ["Spin–orbit coupling, which is left out, splits a partly filled f shell, and may change the gap and this spectrum markedly.", "HSE06 can hold up moments and open a false gap in a compound that is really a metal, as many with one d electron or a mixed valence are.", "The onsets share the error of HSE06's gap. In our tests on 44 magnetic insulators of 3d metals, HSE06 missed the measured gap, mostly an edge of absorption, by 0.7 eV on average, and was usually too wide.", "The remaining notes are on the crystal's structure and ground state.", "r²SCAN binds trivalent Yb too weakly, by about 0.6 eV for each Yb atom beyond its usual error, and divalent YbCl₂ by 0.4, in our tests against measurement. It also puts Yb's filled 4f levels too high, which narrows the gap of a compound of divalent Yb or closes it.", "The ground state's two gaps alone don't show whether spin–orbit coupling has inverted the bands.", "Beside the open 4f shell of trivalent Ce, Eu or Yb, the gap in r²SCAN+U usually opens at the 4f levels, and was 4 to 8 times too narrow in our tests on five oxides.", "With spin–orbit coupling a gap in r²SCAN+U is usually too narrow, unless the bands are inverted, so it needn't be nearer the real one than the gap without.", "r²SCAN+U can choose the wrong magnetic order, or give one to a crystal that really has none."], "caution": "Some of these results are doubtful; see the notes after them.", "values": {"refractive_index_at_long_wavelengths": 1.74, "electronic_permittivity": 3.03, "refractive_index_at_589_nm": 2.02, "refractive_index_at_589_nm_by_polarisation": {"at 52° from c": 1.69, "at 35° from a": 2.05, "at 40° from b": 2.27}, "birefringence_at_long_wavelengths": 0.244, "birefringence_at_589_nm": 0.577, "abbe_number": null, "onset_of_direct_absorption_at_1_per_μm_eV": 2.03, "onset_above_band_gap_eV": 0.02, "onset_of_direct_absorption_at_10_per_μm_eV": 2.82, "direct_absorption_at_589_nm_per_μm": 1.7, "efficiency_of_an_ideal_solar_cell_0.5_μm_thick_by_direct_absorption_percent": 18.8}, "structure": {"cell": {"a": 6.76, "b": 10.831, "c": 4.674, "beta": 131.45}, "sites": [["Yb", "2a", 0, 0, 0], ["Ni", "2b", 0, 0.3008, 0.5], ["Ni", "2b", 0, 0.7115, 0.5], ["F", "4c", 0.1631, 0.1852, 0.4285], ["F", "4c", 0.1689, 0.4159, 0.4471], ["F", "4c", 0.1709, 0.8332, 0.9288], ["F", "4c", 0.1897, 0.5903, 0.9119]], "relaxed_in": "r²SCAN+U (U = 2.4 eV on Ni)", "starting_structure": "a calculated one from the Alexandria database"}, "ground_state": {"method": "r²SCAN+U", "program": "dft", "energy_above_hull_meV_per_atom": 91, "magnetic_order": "antiferromagnetic"}, "notes_on_the_results": {"notes": ["Spin–orbit coupling takes much of r²SCAN+U's gap, so this spectrum, which lacks it, may be far from the real one.", "Every transition is moved up by 1.46 eV, which makes the least direct gap 2.03 eV, as in HSE06. That is also its band gap, to within 0.02 eV.", "The transition across r²SCAN+U's least direct gap is forbidden or nearly so: its Kane energy 2|p|²/m is under 0.01 eV. No transition at that point up to 3.0 eV higher has a mean Kane energy of 1 eV.", "Some polarisation reaches 1 per μm at 2.03 eV, and at 2.20 eV all of them do, a spread of 0.17 eV. The first polarisation lies at 41° from c and the last at 57° from c, 88° apart.", "Up to 9 eV, the mean ε₂, smoothed by 0.1 eV, has 5 peaks, of which the lowest in energy and the most prominent are 0.86 at 2.2 eV, 1.7 at 3.0 eV, 1.6 at 4.6 eV and 1.8 at 6.6 eV.", "Light of 589 nm lies above the direct gap, so the index there is the real part of a complex one, which we haven't tested and which can change fast with the wavelength. The mean index doesn't rise from 656 nm to 486, where it is 1.87 and 1.84, so it has no Abbe number.", "Sunlight (AM1.5G) offers 14.2 mA/cm² above the band gap of 2.02 eV, of which a film 500 nm thick on a mirror, with no reflection at its front, absorbs 11.9. With only the radiative loss of a perfect absorber with that gap, a film's efficiency would be 18.8%. That is as uncertain as the absorption near the edge.", "The shift exceeds the gap that it corrects, so the strength of the absorption near the edge is uncertain. Where that absorption is strong, the index is uncertain too, even at long wavelengths. In a magnet one shift for all transitions is crude, and those within an ion's own shell, which colour many such crystals, are missing. r²SCAN+U misplaces the f levels of Yb, so the transitions from or to them are unreliable.", "The remaining notes are on the crystal's structure and ground state.", "Relaxing the crystal in its magnetic order failed or led to another order, so its structure is not its own minimum."]}, "run_times": {"this_property": ["HSE06 single point with band energies (22 atoms, 30 k-points, bands at 9 k-points, spin-polarised): 24 min on 16 vCPUs (Intel Xeon).", "r²SCAN+U single point with independent-particle optics, with its SCF unconverged, 3 runs (22 atoms, 180 k-points, spin-polarised): from 3.5 min (1 k-point for the optics, 58 empty bands) to 7.3 min (89 empty bands) on 16 vCPUs, summing to 18 min.", "r²SCAN+U single point with independent-particle optics (22 atoms, 180 k-points, 89 empty bands, k·p interpolation between the k-points, spin-polarised): 67 min on 32 vCPUs (Intel Xeon).", "r²SCAN+U single point with independent-particle optics (22 atoms, 180 k-points, 1 k-point for the optics, 58 empty bands, spin-polarised): 20 min on 16 vCPUs (Intel Xeon).", "Together these used 52 vCPU-hours."]}}